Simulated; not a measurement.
{"formula": "C10H16MgO14", "space_group": "P2/m", "property": "Bader charges", "method": {"name": "r²SCAN+rVV10, with Bader's analysis of the density", "program": "our DFT code", "known_error": "In our tests on over 100 crystals, our DFT code's and VASP's mean charges of an element differed by 0.01 e in the median, and by about 0.3 e at most, in perchlorates, where our DFT code's match a calculation with all the electrons."}, "notes": ["Sites are numbered by element in the order of the structure's list, and are given only where an element's atoms differ by 0.05 e or more.", "A Bader charge is not an oxidation state: in a salt it's usually smaller, and in an alloy it also counts how the atoms share the space.", "Our own script averages the atoms' charges, and gives any maximum of the density on a bond between two like atoms of a non-metal or metalloid to those atoms.", "The remaining notes are on the crystal's structure and ground state.", "In a crystal of molecules, the gap in r²SCAN+rVV10 was typically 35 to 45% narrower than by G₀W₀ in our tests."], "structure": {"cell": {"a": 6.197, "b": 9.935, "c": 6.403, "beta": 114.4}, "sites": [["Mg", "1a", 0, 0, 0], ["H", "2j", 0.5, 0.2552, 0], ["H", "2n", 0.1896, 0.5, 0.3775], ["H", "4o", 0.0696, 0.267, 0.1341], ["H", "4o", 0.2876, 0.078, 0.418], ["H", "4o", 0.2839, 0.0784, 0.7927], ["C", "2j", 0.5, 0.3638, 0], ["C", "4o", 0.2945, 0.3334, 0.5868], ["C", "4o", 0.3927, 0.4288, 0.7892], ["O", "2i", 0, 0.2089, 0], ["O", "2m", 0.2389, 0, 0.856], ["O", "2m", 0.2699, 0, 0.3196], ["O", "4o", 0.1922, 0.381, 0.3812], ["O", "4o", 0.3172, 0.211, 0.6208]], "relaxed_in": "r²SCAN+rVV10", "starting_structure": "a measured one from the Crystallography Open Database"}, "values": {"mean_charges_e": {"Mg": 1.78, "H": 0.58, "C": 0.68, "O": -1.27}, "charges_of_unlike_sites_e": {"H1": 0.13, "H2": 0.66, "H3": 0.64, "H4": 0.63, "H5": 0.64, "C1": 0.0, "C2": 1.72, "C3": -0.02}, "mean_basin_volumes_Å3": {"Mg": 4.5, "H": 2.1, "C": 8.0, "O": 16.8}}, "ground_state": {"method": "r²SCAN+rVV10", "program": "our DFT code", "energy_above_hull_meV_per_atom": 81, "magnetic_order": "none"}, "run_times": {"this_property": ["Our DFT code, r²SCAN+rVV10 single point with Bader charges (41 atoms, 108 k-points): 17 s on 16 vCPUs (AMD EPYC)."]}}